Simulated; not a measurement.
{"formula": "CaAuBi", "space_group": "F-43m", "property": "surface energy and work function", "of": {"face": "(1 1 0)", "termination": "CaAuBi, with CaAuBi at 2.43 Å beneath it as cut"}, "method": {"name": "r²SCAN+rVV10 on a slab", "program": "dft", "known_error": "In our r²SCAN tests, work functions were 0.2 eV too low on average and up to 0.7 (37 faces of 16 crystals), and five elements' mean surface energies within 21% of measurement; compounds' are untested."}, "notes": ["The surface stress is rough: in our test on one face of a metal, it went from 0.8 to 1.9 N/m with the mesh and the thickness.", "The cut breaks 12.0 Ca–Bi (3.43 Å), 6.0 Au–Bi (2.97 Å) and 6.0 Ca–Au (2.97 Å) bonds per nm², for the two new faces together.", "The slab is bare and stoichiometric. A learned potential (PET-OMat) chose its cut and starting positions, from which r²SCAN+rVV10 relaxed it. A reconstruction may have been missed, and no other thickness was tried.", "The values leave out spin–orbit coupling."], "caution": "The crystal's structure or ground state is in some doubt; see the notes after the results.", "structure": {"cell": {"a": 6.866}, "sites": [["Ca", "4a", 0, 0, 0], ["Au", "4c", 0.25, 0.25, 0.25], ["Bi", "4b", 0.5, 0.5, 0.5]], "relaxed_in": "r²SCAN+rVV10", "starting_structure": "a measured one from the Crystallography Open Database", "slab": {"atoms": 18, "thickness_A": 14.6, "surface_cell": {"a": 4.86, "b": 6.87, "gamma": 90.0}}}, "values": {"surface_energy_J_per_m2": 0.86, "work_function_eV": 3.44, "tensile_surface_stress_averaged_over_directions_N_per_m": 0.9, "outer_atoms_move_out_from_slab_middle_A": {"Ca": -0.08, "Au": -0.11, "Bi": 0.18}}, "ground_state": {"method": "r²SCAN+rVV10", "program": "dft", "energy_above_hull_meV_per_atom": 0, "magnetic_order": "none"}, "notes_on_the_results": {"notes": ["Another cut of this face gives 0.99 J/m².", "The remaining notes are on the crystal's structure and ground state.", "Learned potentials relaxed some other structures of this formula and put them higher, and DFT didn't calculate them, so one may still be lower."]}, "run_times": {"this_property": ["The learned potential PET-OMat, first guess at the structure, which DFT may not use (3 atoms): 7 s on 4 vCPUs (AMD EPYC).", "The learned potential PET-OMat, screening and relaxations of candidate slabs, 3 runs (at most 112 atoms): from 22 s (1 face) to 2.1 min (8 faces) on 16 vCPUs, summing to 3.1 min.", "r²SCAN+rVV10 relaxation in a fixed cell, 4 runs (cell with vacuum): from 18 s (12 atoms, 64 k-points, 4 steps) to 2.3 min (36 atoms, 24 k-points, 6 steps) on 16 vCPUs (AMD EPYC), summing to 4.5 min.", "r²SCAN+rVV10 single point, 5 runs: from 15 s (12 atoms, 144 k-points, cell with vacuum) to 1.9 min (36 atoms, 48 k-points, cell with vacuum) on 16 vCPUs (AMD EPYC), summing to 4.5 min.", "r²SCAN+rVV10 single point, 3 runs: from 36 s (3 atoms, 2,448 k-points) to 77 s (3 atoms, 2,592 k-points) on 4 vCPUs (AMD EPYC), summing to 2.9 min.", "Together these used 3.4 vCPU-hours.", "These runs were for 4 cuts of its faces together."]}}